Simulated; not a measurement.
{"formula": "RhP3O9", "space_group": "Cc", "property": "band gap", "method": {"name": "HSE06, without phonons or spin–orbit coupling, but for the values that name the coupling", "program": "dft"}, "notes": ["If this gap lies between the filled and the empty d levels of Rh, excitations within that shell can absorb light far below it.", "Coordinates of k are in the reciprocal axes of the conventional cell.", "The remaining notes are on the crystal's structure and ground state.", "A real form can lie above another if it is made at high pressure or temperature. DFT can also misrank two forms, as r²SCAN puts rutile above anatase, and hcp Co above bcc."], "caution": "The crystal's structure or ground state is in some doubt; see the notes after the results.", "values": {"band_gap_eV": 4.09, "gap_type": "direct", "valence_top_at": "zone-boundary point k = (0, 1, 0)", "conduction_bottom_at": "zone-boundary point k = (0, 1, 0)", "least_direct_gap_eV": 4.09, "band_gap_with_spin_orbit_eV": 4.07}, "structure": {"cell": {"a": 13.063, "b": 19.136, "c": 9.342, "beta": 127.12}, "sites": [["Rh", "4a", 0, 0.08, 0], ["Rh", "4a", 0.0024, 0.4115, 0.0044], ["Rh", "4a", 0.479, 0.2559, 0.9684], ["P", "4a", 0.1233, 0.1961, 0.3012], ["P", "4a", 0.1265, 0.1358, 0.807], ["P", "4a", 0.1443, 0.4746, 0.8383], ["P", "4a", 0.2239, 0.3541, 0.7118], ["P", "4a", 0.2501, 0.314, 0.2545], ["P", "4a", 0.266, 0.0184, 0.7743], ["P", "4a", 0.3484, 0.1379, 0.6565], ["P", "4a", 0.3523, 0.1966, 0.1569], ["P", "4a", 0.3681, 0.4679, 0.685], ["O", "4a", 0.0058, 0.2081, 0.2904], ["O", "4a", 0.0179, 0.1126, 0.8086], ["O", "4a", 0.041, 0.4691, 0.8609], ["O", "4a", 0.0919, 0.1669, 0.6368], ["O", "4a", 0.0973, 0.1672, 0.1333], ["O", "4a", 0.1284, 0.309, 0.5572], ["O", "4a", 0.135, 0.4658, 0.2282], ["O", "4a", 0.1352, 0.3365, 0.0726], ["O", "4a", 0.1504, 0.4031, 0.7589], ["O", "4a", 0.1599, 0.0202, 0.1137], ["O", "4a", 0.2097, 0.2637, 0.3504], ["O", "4a", 0.2162, 0.1448, 0.4625], ["O", "4a", 0.2197, 0.0726, 0.8532], ["O", "4a", 0.2174, 0.189, 0.9661], ["O", "4a", 0.2724, 0.4042, 0.6271], ["O", "4a", 0.2815, 0.477, 0.029], ["O", "4a", 0.3331, 0.0622, 0.7078], ["O", "4a", 0.3354, 0.2681, 0.2246], ["O", "4a", 0.3329, 0.3228, 0.8856], ["O", "4a", 0.3351, 0.3673, 0.392], ["O", "4a", 0.3517, 0.1883, 0.7812], ["O", "4a", 0.3683, 0.019, 0.4429], ["O", "4a", 0.3666, 0.1384, 0.274], ["O", "4a", 0.3999, 0.4943, 0.8583], ["O", "4a", 0.4592, 0.1414, 0.6487], ["O", "4a", 0.4594, 0.2076, 0.1436], ["O", "4a", 0.4822, 0.4492, 0.6916]], "relaxed_in": "r²SCAN", "starting_structure": "a calculated one from the Materials Project"}, "ground_state": {"method": "r²SCAN", "program": "dft", "energy_above_hull_meV_per_atom": 8, "band_gap_eV": 2.39, "magnetic_order": "none"}, "notes_on_the_results": {"notes": ["The gap with spin–orbit coupling is HSE06's, less the 0.02 eV that the coupling takes from the gap in r²SCAN on this structure.", "The remaining notes are on the crystal's structure and ground state.", "The crystal lies 8 meV per atom above another structure of this formula, one built by analogy with a form of IrP₃O₉, in space group P-1."], "on_the_method": {"known_error": "In our tests on 13 compounds of Ru, Rh or Os without moments, to which it gave under 2.3 eV, HSE06's gap was always wider than the measured one, by 0.35 eV on average."}}, "run_times": {"this_property": ["HSE06 single point with band energies (78 atoms, 9 k-points, bands at 5 k-points): 1.9 min on 32 vCPUs (AMD EPYC).", "r²SCAN+SOC single point with band energies (78 atoms, 12 k-points, with a search for the band edges over many further k-points): 8.4 min on 16 vCPUs (AMD EPYC).", "Together these used 3.2 vCPU-hours.", "Of these, the runs added for a study of the band edges with spin–orbit coupling (methods run: r²SCAN+SOC) used 2.3 vCPU-hours.", "A calculation may also rest on runs that weren't added for it."]}}